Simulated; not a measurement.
{"formula": "Li3CuNi2O6", "space_group": "C2/m", "property": "refractive index and optical absorption", "method": {"name": "r²SCAN+U by independent particles, moved to HSE06's gap, without excitons, local fields, phonons or spin–orbit coupling", "program": "dft", "known_error": "We have no test on magnets, and in our tests on 54 other crystals with direct gaps over 1.2 eV, it missed the refractive index measured below the gap by 3% on average."}, "notes": ["HSE06 can hold up moments and open a false gap in a compound that is really a metal, as many with one d electron or a mixed valence are.", "The onsets share the error of HSE06's gap. In our tests on 44 magnetic insulators of 3d metals, HSE06 missed the measured gap, mostly an edge of absorption, by 0.7 eV on average, and was usually too wide.", "The remaining notes are on the crystal's structure and ground state.", "r²SCAN binds monovalent Cu in oxides too weakly against divalent Cu and the metal, by about 0.1 eV for each Cu atom in our test against measurement. So it makes Cu₂O unstable against CuO and Cu, though the real one is stable.", "r²SCAN+U can choose the wrong magnetic order, or give one to a crystal that really has none."], "caution": "Some of these results are doubtful; see the notes after them.", "values": {"refractive_index_at_long_wavelengths": 2.47, "electronic_permittivity": 6.1, "refractive_index_at_589_nm": 2.83, "refractive_index_at_589_nm_by_polarisation": {"at 27° from a": 2.57, "at 40° from c": 2.93, "along b": 2.98}, "birefringence_at_long_wavelengths": 0.359, "birefringence_at_589_nm": 0.411, "abbe_number": null, "onset_of_direct_absorption_at_1_per_μm_eV": 2.35, "onset_above_band_gap_eV": 0.27, "onset_of_direct_absorption_at_10_per_μm_eV": 2.45, "direct_absorption_at_589_nm_per_μm": 0, "efficiency_of_an_ideal_solar_cell_0.5_μm_thick_by_direct_absorption_percent": 13.3}, "structure": {"cell": {"a": 12.943, "b": 2.805, "c": 5.722, "beta": 102.94}, "sites": [["Li", "2a", 0, 0, 0], ["Li", "4i", 0.3389, 0, 0.6748], ["Cu", "2c", 0, 0, 0.5], ["Ni", "4i", 0.3359, 0, 0.1643], ["O", "4i", 0.1606, 0, 0.6081], ["O", "4i", 0.1687, 0, 0.0612], ["O", "4i", 0.5013, 0, 0.2625]], "relaxed_in": "r²SCAN+U (U = 2.4 eV on Ni)", "starting_structure": "a calculated one from the Materials Project"}, "ground_state": {"method": "r²SCAN+U", "program": "dft", "energy_above_hull_meV_per_atom": 25, "magnetic_order": "antiferromagnetic"}, "notes_on_the_results": {"notes": ["Every transition is moved up by 1.55 eV, which makes the least direct gap 2.35 eV, as in HSE06. The band gap in HSE06 is 2.08 eV, and without phonons nothing is absorbed between the two.", "The transition across r²SCAN+U's least direct gap is forbidden or nearly so: its Kane energy 2|p|²/m is under 0.01 eV. No transition at that point up to 3.0 eV higher has a mean Kane energy of 1 eV.", "The polarisations' onsets lie close together: their spread, from where one reaches 1 per μm to where all do, is 0.04 eV.", "Up to 9 eV, the mean ε₂, smoothed by 0.1 eV, has peaks of 4.3 at 2.8 eV, 8.2 at 4.3 eV and 6.3 at 5.5 eV.", "The mean index rises by 0.4973 from 656 to 486 nm, for an Abbe number of 3.7, which doesn't count, since the crystal absorbs at or near those wavelengths.", "Sunlight (AM1.5G) offers 12.9 mA/cm² above the band gap of 2.08 eV, of which a film 500 nm thick on a mirror, with no reflection at its front, absorbs 8.2 by direct transitions. With only the radiative loss of a perfect absorber with that gap, a film's efficiency would be 13.3%. That is as uncertain as the absorption near the edge.", "The shift exceeds the gap that it corrects, so the strength of the absorption near the edge is uncertain. Where that absorption is strong, the index is uncertain too, even at long wavelengths. In a magnet one shift for all transitions is crude, and those within an ion's own shell, which colour many such crystals, are missing.", "The remaining notes are on the crystal's structure and ground state.", "The crystal has moments on Cu, which has no U, and in our tests on such compounds so narrow a gap in r²SCAN+U was typically a seventh of HSE06's."]}, "run_times": {"this_property": ["HSE06 single point with band energies (24 atoms, 40 k-points, bands at 7 k-points, spin-polarised): 90 s on 16 vCPUs (Intel Xeon).", "r²SCAN+U single point with independent-particle optics (24 atoms, 196 k-points, 98-point k-mesh for the optics, 174 bands, k·p interpolation between the k-points, spin-polarised): 1.8 min on 16 vCPUs (Intel Xeon).", "r²SCAN+U single point with independent-particle optics (24 atoms, 196 k-points, 1 k-point for the optics, 49 empty bands, spin-polarised): 85 s on 16 vCPUs (Intel Xeon).", "Together these used 76 vCPU-minutes."]}}